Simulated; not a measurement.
{"formula": "KLaSe4", "space_group": "P4/nbm", "property": "effective masses", "method": {"name": "r²SCAN+rVV10 without spin–orbit coupling or phonons, as the bare bands' conductivity masses, averaged over each edge's carriers at 300 K", "program": "The DFT code and BoltzTraP2 26.3.1", "known_error": "In our tests against HSE06 with spin–orbit coupling, r²SCAN's mean masses were 8% off for the electrons of 12 semiconductors and 13% off for the holes of nine, which were mostly too light."}, "notes": ["A carrier's mass is the harmonic mean over directions.", "The distance to the next band is the least at one k-point, among the states within 0.1 eV of the edge.", "Coordinates of k are in the reciprocal axes of the conventional cell.", "The remaining notes are on the crystal's structure and ground state.", "The gap in r²SCAN+rVV10 is typically 20 to 30% too narrow, by our tests."], "values": {"electron_mass_mₑ": 0.55, "electron_masses_by_direction_mₑ": {"in the ab plane": 0.38, "along c": 5.0}, "electron_density_of_states_mass_mₑ": 2.5, "effective_density_of_conduction_states_at_300_K_per_cm3": 1e+20, "conduction_bottom_at": "near k = (0.27, 0.27, 0.04)", "distance_to_the_next_conduction_band_eV": 0.21, "hole_mass_mₑ": 0.6, "hole_masses_by_direction_mₑ": {"in the ab plane": 0.4, "along c": 27}, "hole_density_of_states_mass_mₑ": 1.2, "effective_density_of_valence_states_at_300_K_per_cm3": 3.1e+19, "valence_top_at": "Γ", "distance_to_the_next_valence_band_eV": 0.39}, "structure": {"origin_choice": 2, "cell": {"a": 6.412, "c": 8.3}, "sites": [["K", "2a", 0.25, 0.25, 0], ["La", "2b", 0.25, 0.25, 0.5], ["Se", "8m", 0.118, 0.882, 0.2787]], "relaxed_in": "r²SCAN+rVV10", "starting_structure": "a calculated one, made by putting other elements into a structure from the Materials Project or the Crystallography Open Database and relaxing it with the learned potential PET-OMat"}, "ground_state": {"method": "r²SCAN+rVV10", "program": "dft", "energy_above_hull_meV_per_atom": 5, "magnetic_order": "none"}, "run_times": {"this_property": ["r²SCAN+rVV10 single point with band energies, 2 runs (12 atoms, 36 k-points): 9 s (bands at 1 k-point) and 12 s (bands at 24 k-points) on 4 vCPUs (AMD EPYC).", "r²SCAN+rVV10 single point with band energies, 5 runs (12 atoms, 36 k-points): from 12 s (bands at 256 k-points) to 24 s (bands at 320 k-points) on 16 vCPUs, summing to 83 s.", "BoltzTraP2, band interpolation and Boltzmann transport (12 atoms, 6 bands, 633 irreducible k-points): 9 s on 4 vCPUs (Intel Xeon).", "Together these used 24 vCPU-minutes."]}}